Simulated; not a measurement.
{"film": "Cu", "face": "Cu(111)", "precursor": "Cu(acac)2", "co_reactants": ["HCOOH"], "abbreviations": {"Hacac": "acetylacetone (enol), C5H8O2", "acac": "acetylacetonate, C5H7O2"}, "about": "A calculated cycle of thermal atomic layer deposition (ALD), in growth on one face of the film itself, so it says nothing of nucleation on another material. Its values are calculated, and use a measurement only where they say so. The precursor and the process may never have been tried, and volatility wasn't calculated. * marks an adsorbed species, (g) a gas and (s) a solid. Formulas show which atoms are joined, and no multiple bonds.", "caveat": "In rev-vdW-DF2's tests of this slab with Cl, CO and an adatom, a finer k-mesh than the energies' moved an energy of adsorption by up to 0.02 eV (1.4%), a wider cell (where the site was the same) by 0.03 eV (2.2%), and more held layers by 0.04 eV (3.0%), where the percentages are of those energies' mean size.", "series": ["Thermal ALD on Cu(111) with HCOOH, in which the metal's precursor changes", "Thermal ALD on Cu(111) from Cu(acac)2, in which the co-reactant changes", "Thermal ALD from Cu(acac)2 and HCOOH, in which the film or its face changes"], "conditions": "Cu(acac)2 at 10 Pa for 2 s, then HCOOH at 100 Pa for 10 s, each followed by 5 s in vacuum.", "method": {"slab": "The slab was cut from the crystal at rev-vdW-DF2's lattice (a = 3.608 Å), and is 6.2 Å thick, with its lowest 50% of atoms held.", "dft": "Plane-wave PAW DFT in our DFT code. Each adsorbed fragment and each step was calculated alone on a slab about 11 to 14 Å wide. Learned potentials proposed poses and paths, and rev-vdW-DF2 gave the structures and the adsorbates' harmonic vibrations. r²SCAN+rVV10, optB88-vdW and RPBE are single points on those. optB88-vdW is close kin to rev-vdW-DF2, so their agreement shows little. RPBE has no dispersion, and can leave a molecule unbound on those structures, which acts as a false barrier to its landing, so its kinetics means little for bulky precursors.", "network": "The steps were listed by rule: the loss of each ligand, the scissions of small fragments, chosen transfers of H and of ligands, and the ways to volatile products. A step outside that list may be faster. A metal complex or silane that any of our cycles doses is taken only in the pose in which it lands, even where a step makes it on the face. Some have a form that is lower by 0.2 to about 2 eV, so such a step can be far too slow. A larger ligand breaks down only by the one or two routes that a rough search with the learned potential PET-MAD found easiest, and takes H in one order. That choice matters: for one Ru precursor, adding other cycles' carbon fragments cut the growth 7 to 600 times, and the precursor's own deposition thousands of times.", "rates": "Harmonic transition-state theory, on the adsorbates' own modes less a saddle's lowest, with those under 50 cm⁻¹ raised to that, and ideal gases with their full entropy. There's no tunnelling, and equivalent paths count once. Diffusion and a molecule's landing in its adsorbed state are assumed to have no barrier. An atom joins or leaves a solid, with no barrier, as a bare adatom. On a flat face a lone one usually lies well above the solid, so the last ligand may leave more easily at a real step or island. A metal atom can also do so with one of the face's O, as at a kink, and in a further run with one halogen. Either can give etching, which may or may not be real. Where DFT's layers of a compound film's own elements, or of Al or Zn, gather into islands, atoms also pass straight between those and the solids, which can speed etching as well as growth, though a step's values are a lone adatom's. Other atoms first have to leave theirs.", "simulation": "Our own mean-field rate equations, with 15 sites a nm² and nothing fitted to measurements, ran from the clean face for up to 100 cycles. Residues can go on building up for thousands, so even a growth that isn't marked as still changing may later fall, or stop. By-products never return, one with a metal, Si or B but no C or H leaves no faster than its vapour pressure in that functional allows (where it isn't also a reactant, and the calculated solids and 100 Pa of O2 can make it up; RPBE's is often many powers of ten above the others', and can give false etching), and the face keeps its structure. In a cycle, residues stay on top and block the face, and a solid that their chemical potentials favour is only noted. The precursor was also run by itself, on the steps that all its cycles on this face share, and once more with its metal's carbides, nitrides, oxides and phosphides free to grow and one atomic layer of the film within reach. Any carbon of its own can also become graphite, with no barrier, in a third such run, and in no other. In those three its own O, and its N except on a nitride, are crowded as its other fragments are. No other solid has a surface of its own, so the model can miss the growth of an oxide that ends a real window. The cycles ended sooner only where they repeated exactly, or were very slow to integrate. Any others are marked as still changing if their deposit varied by over 5% plus 0.005 atoms a nm² in the last 30, unless they swing. A swing's mean can depend on the time steps. Bare foreign adatoms that are under 1e-20 a site name no solid, unless the face also holds islands of them, or bare carbon chains.", "crowding": "A fragment's binding weakens as in DFT's layers of it, or of one with the same two or more atoms other than H, and steeply beyond the densest, which a small cell can make too sharp for a large ligand. Any other, and NH3, is raised by the layer's spreading pressure times its van der Waals footprint, and if it's volatile by at most its binding. Any attraction in DFT's layers is left out, unless single atoms gather into islands. A gas with a calculated vapour pressure counts as volatile above 1e-4 Pa, a sharp switch that can itself start or stop the growth. Only this cycle's own layers lend their curves, so another cycle on this face may crowd the same fragment differently. A molecule that may lie on top of the layer takes almost no room, so one that evaporates slowly can pile up past a layer. A metal complex's saddle is raised as its reactants are, and any other by the mean of its two sides. There are no hydrogen bonds between unlike species, so NH3 and H2O are hindered too much. In 5678 of our rev-vdW-DF2 calculations of a fragment or a saddle in a layer of another, made after this rule was chosen, the mean rise was 0.52 eV, and 0.80 eV by this rule, whose mean error was 0.50 eV (77% of the rises' mean size). 40% of those layers were of O, CO, Cl or F, and 75% on pure metals. A full layer can jam, since a step's products need their whole size in it, which can give a false lack of growth. Growth can be very sensitive to those sizes: making one residue 7% smaller cut one cycle's a hundredfold, and giving fragments that differ only in H their own sizes, in place of one, moved some onsets by over 200 K, in several functionals alike. The model also assumes that H crowds only H, that bare metal atoms crowd only each other, that a co-reactant's own O, N, halogen, Si, B, Al or Zn species crowd only each other (but for O beside a halide or oxide precursor), and that all the rest crowd each other. In DFT's layers those groups do crowd each other. The assumption stands in for a real layer's defects and for reactions on top of it, so the groups' amounts can add up to more than a real face holds. One further run has a single group. Where a layer was calculated in two cells, and its lone fragment binds more strongly in the wider one than in the narrower, that gain is left out, as is any smaller repulsion."}, "checks_against_measurements": ["This model missed our pass mark against published processes (70% of each outcome right, and temperatures within 50 K, better than guessing their median and 75% in order). So did an earlier version, whose cases guided its changes. It ran at its own doses, on flat faces, and is fitted to no case, but wasn't built blind to any. Growth counted, self-limited or not, at any temperature that the paper tried, unless one foreign solid stayed favoured. The figures are rev-vdW-DF2's. Its new cases are too few for a pass. Of 6 processes that grew the metal, it grew it in 3, but all of those are just old cases with one more dose. In 6 that grew an oxide or a nitride, it grew no metal, but nothing else either. For 7 precursors, its temperatures of decomposition were a mean 219 K from the published ones (42% of the absolute temperature; +162 K with its sign), or 120 K (23%; +40 K) if their carbon can become graphite, against 85 K for guessing their median. Many of the published ones are only upper bounds, and one is disputed. On the old cases, which are no test of the changes, it grew the metal in 19 of the 24 that did (RPBE in 4, and rev-vdW-DF2 in 2 if every adsorbate crowds every other), and wrongly in 3 of the 11 that didn't. It was off by 78 K (16%; +58 K) in 18 lowest reported temperatures of growth, against 47 K for guessing, and by 267 K (50%; +255 K) in 8 of decomposition, or 126 K (24%; +37 K) with graphite, against 86 K. Temperatures outside 50 to 650 °C count as those ends, and without graphite 9 of the 15 precursors didn't decompose below 650 °C. Most of the processes that grew the metal burn the ligands of Ru, Rh or Ir, and none confirms the model's growth from a chloride, or of a silicide or an aluminide.", "The model also missed our pass mark on published processes for Co, Cu, Ni, Pt, W and four nitrides, with no silicide or aluminide among them. They were listed beforehand, but the model was then changed after runs on closely related cycles, and a few weren't calculated. In rev-vdW-DF2 it grew the metal in 13 of 15 that did (7 if every adsorbate crowds every other, and 4 in RPBE), though two of those were only a Cu precursor's own decomposition. The count stayed at 13 until more of nitrogen's steps were added, which made it 14, but that came after these results had been seen, so the gain is no test. It grew the metal in just 2 of 12 more that had been set aside as poorer tests. It grew a conducting nitride in 2 of 10 that did, and only from 450 °C. Of 28 that gave an oxide, another nitride or nothing, it wrongly grew the conductor in 11 (4 with that crowding), and nothing in 14. With O₂ or O₃ as the only co-reactant, all 12 processes of Co, Cu, Ni and W really gave oxides, but it gave the metal in 7. It was off by a mean 122 K (23% of the absolute temperature; +89 K with its sign) in 11 lowest reported temperatures of growth, most of all on the nitrides, against 79 K for guessing their median. In 11 temperatures of decomposition, many only bounds and none on Cu or Ni, it was off by 264 K (51%; +264 K), or 135 K (26%; +84 K) with graphite, against 66 K. Those figures count as 650 °C the 2 that didn't grow below that, and the 7 that didn't decompose (1 with graphite).", "Against the tabulated enthalpies of 26 whole reactions of 12 precursors (halides, carbonyls and RuO₄), for each molecule of precursor, the mean absolute error was 1.57 eV (47% of the mean size) in rev-vdW-DF2, 1.59 (47%) in r²SCAN+rVV10, 1.94 (57%) in optB88-vdW and 1.76 (52%) in RPBE. Every one was too far uphill in every method, so the methods' spread doesn't show this error. VASP repeated three of them in all but RPBE, and was a further 0.05 to 0.36 eV uphill (2% to 13% of the error). In rev-vdW-DF2, 93 differences between them of over 0.3 eV (5.1 on average) were 15% off, and 95% had the right sign. So rev-vdW-DF2 missed our pass mark (0.5 eV and 15%). For 3 that burn two precursors' ligands, the mean absolute error was 5.53 eV (8.9% of the mean size) in rev-vdW-DF2, 4.46 (7.1%) in r²SCAN+rVV10, 5.67 (9.1%) in optB88-vdW and 4.88 (7.8%) in RPBE. So rev-vdW-DF2 missed our pass mark (the same).", "Against 15 barriers of small molecules on Ru, Rh, Ir and NiAl, derived from measurements (three are those of functionals that match molecular beams, one of them RPBE), the mean absolute error was 0.41 eV (46% of the mean size) in rev-vdW-DF2, 0.50 (55%) in r²SCAN+rVV10, 0.35 (39%) in optB88-vdW and 0.16 (18%) in RPBE. On average rev-vdW-DF2 put the 7 from the gas 0.56 eV (77%) too low, the 5 splittings on the surface 0.29 eV (31%) too low and the 3 recombinations 0.28 eV (22%) too high. In rev-vdW-DF2, 29 differences between them of over 0.2 eV (0.87 on average) were 58% off, and 86% had the right sign. So rev-vdW-DF2 missed our pass mark (0.2 eV and 25%, with differences under 50% off and 85% right in sign). RPBE met it. Trends between faces are barely tested. No measured case had a halogen, a precursor or a large ligand, or was on Mo or a silicide.", "Against 9 binding energies of H, O and small molecules on Ru, Rh and Ir, derived from measurements, the mean absolute error was 0.33 eV (29% of the mean size) in rev-vdW-DF2, 0.49 (43%) in r²SCAN+rVV10, 0.33 (29%) in optB88-vdW and 0.29 (25%) in RPBE. In rev-vdW-DF2, all of them were too strong. RPBE's error is mostly that of NH₃ and two alkanes, which it binds too weakly or not at all. In rev-vdW-DF2, 7 differences between them of over 0.2 eV (0.61 on average) were 25% off, and 100% had the right sign. So rev-vdW-DF2 missed our pass mark (0.2 eV and 25%, with differences under 50% off and 85% right in sign). Trends between faces are barely tested. No measured case had a halogen, a precursor or a large ligand, or was on Mo or a compound."], "this_network": {"fragments": 60, "steps": {"with a saddle": 95, "with no saddle on their lowest proposed path": 1, "with an estimated top": 1}, "layers": 12}, "how_steps_are_given": "Each functional's list is the reaction energy and the barrier (electronic, in eV), and log10 of the rate constant per second at 200, 300 and 400 °C. All are for the bare face, and count from reactants that lie apart, so crowding changes them. A rate is the constant times each reactant's coverage, and a landing's is for one site at its dose's pressure. The bonds and the prefactor are rev-vdW-DF2's, and the prefactor goes with the electronic barrier at 300 °C. The lists of fastest steps rank only scissions, chosen transfers and desorption, and not additions or most other reverse steps, which may be faster.", "cycle": {"simulation": "rev-vdW-DF2's at 225 °C", "outcome": "self-limited growth", "its last cycle's balance for each Cu atom, to two figures, without traces but with side reactions, which an endless supply of gas can make huge": "Cu(acac)2(g) + 460 HCOOH(g) → Cu(s) + 0.98 Hacac(g) + 0.99 CH3C(CH2)OH(g) + CH2CO(g) + 460 CO2(g) + 460 H2(g)", "route": "One closed route along that cycle's net flows, for one unit of Cu. Others run beside it, so its net reaction needn't be the balance.", "net": {"reaction": "Cu(acac)2(g) + HCOOH(g) → Cu(s) + Hacac(g) + CH3C(CH2)OH(g) + CH2CO(g) + CO2(g)", "electronic energy, and free energy at 200, 300 and 400 °C with each gas at 1 bar, in eV": {"rev-vdW-DF2": [0.66, -1.03, -1.35, -1.66], "r²SCAN+rVV10": [1.03, -0.66, -0.97, -1.29], "optB88-vdW": [0.76, -0.92, -1.24, -1.55], "RPBE": [0.26, -1.43, -1.75, -2.06]}, "agreement": "The functionals agree on the sign at 300 °C, where they differ by up to 0.78 eV, or 59% of its mean size.", "by_other_methods": {"about": "Enthalpy at 298 K, partly from measurement. The gases and the solid's free atoms are in each method, in Gaussians, with rev-vdW-DF2's vibrations. The atoms condense by their elements' measured enthalpies of sublimation (CRC Handbook, 2000), and a compound forms from its elements in rev-vdW-DF2. It has no spin–orbit coupling, whose lowering of a heavy atom would put deposition further downhill. No rate or simulation uses it. Against the tabulated enthalpies of 12 reductions of gaseous halides and oxides by H₂, the mean absolute error was 0.46 eV (20% of the mean size) in ωB97M-V, 0.55 (23%) in ωB97M(2) and 0.35 (15%) in CCSD(T). So ωB97M-V missed our pass mark (0.5 eV and 15%). On the 26 reactions by which the slabs' methods were checked, the mean absolute error was 0.72 eV (21% of the mean size) in ωB97M-V, 0.85 (25%) in ωB97M(2) and 0.32 (9.4%) in CCSD(T). On the 3 that burn ligands, the mean absolute error was 1.68 eV (2.7% of the mean size) in ωB97M-V, 1.68 (2.7%) in ωB97M(2) and 0.32 (2.1%) in CCSD(T) (on the 1 that gave a value). No scored case had Rh or Ir.", "enthalpy_at_25_°C_eV": {"ωB97M-V": 0.76, "ωB97M(2)": 0.64}}}, "doses": [{"dose": "Cu(acac)2", "sum": "Cu(acac)2(g) → Cu(s) + Hacac(g) + CH3C(CH)O* + CH2CO(g)", "steps": [{"step": "Cu(acac)2(g) → Cu(acac)2*", "rev-vdW-DF2": [-1.55, 0.0, 3.7, 3.7, 3.6], "r²SCAN+rVV10": [-2.0, 0.0, 3.7, 3.7, 3.6], "optB88-vdW": [-1.8, 0.0, 3.7, 3.7, 3.6], "RPBE": [0.94, 0.94, -11.4, -9.6, -8.2]}, {"step": "Cu(acac)2* → Cu(acac)* + acac*", "rev-vdW-DF2": [-0.04, 0.1, 11.4, 11.6, 11.7], "r²SCAN+rVV10": [-0.05, 0.1, 11.4, 11.6, 11.8], "optB88-vdW": [0.02, 0.11, 11.3, 11.5, 11.7], "RPBE": [-0.54, 0.0, 13.0, 13.1, 13.1], "bonds_at_the_saddle": "Cu–O 2.41 Å", "log10_prefactor": 12.5}, {"step": "Cu(acac)* → Cu* + acac*", "rev-vdW-DF2": [0.57, 0.67, 5.7, 7.0, 7.8], "r²SCAN+rVV10": [0.52, 0.65, 5.9, 7.1, 7.9], "optB88-vdW": [0.53, 0.62, 6.3, 7.4, 8.2], "RPBE": [0.96, 1.08, 1.3, 3.3, 4.7], "bonds_at_the_saddle": "Cu–O 2.54 Å", "log10_prefactor": 12.8}, {"step": "acac* → CH3C(O)CHC(CH2)O* + H*", "rev-vdW-DF2": [0.44, 1.16, 1.4, 3.2, 4.5], "r²SCAN+rVV10": [0.18, 1.05, 2.5, 4.1, 5.3], "optB88-vdW": [0.57, 1.29, -0.1, 2.0, 3.5], "RPBE": [0.95, 1.57, -3.0, -0.4, 1.4], "bonds_at_the_saddle": "C–H 1.68 Å", "log10_prefactor": 13.4}, {"step": "CH3C(O)CHC(CH2)O* → CH3C(CH)O* + CH2CO*", "rev-vdW-DF2": [1.32, 1.32, 0.9, 3.3, 5.0], "r²SCAN+rVV10": [1.51, 1.53, -1.4, 1.4, 3.3], "optB88-vdW": [1.31, 1.31, 1.2, 3.5, 5.2], "RPBE": [0.72, 0.98, 4.5, 6.2, 7.5], "bonds_at_the_saddle": "C–C 2.54 Å", "log10_prefactor": 14.9}, {"step": "acac* + H* → Hacac*", "rev-vdW-DF2": [-0.1, 0.94, 4.2, 5.8, 7.0], "r²SCAN+rVV10": [0.28, 1.18, 1.6, 3.7, 5.2], "optB88-vdW": [-0.1, 0.99, 3.6, 5.4, 6.6], "RPBE": [-0.41, 1.01, 3.3, 5.1, 6.4], "bonds_at_the_saddle": "O–H 1.42 Å", "log10_prefactor": 14.1}, {"step": "Hacac* → Hacac(g)", "rev-vdW-DF2": [0.58, 0.58, 10.8, 11.7, 12.3], "r²SCAN+rVV10": [0.81, 0.81, 8.3, 9.7, 10.6], "optB88-vdW": [0.73, 0.73, 9.2, 10.4, 11.2], "RPBE": [-0.42, 0.0, 13.0, 13.1, 13.1], "log10_prefactor": 16.8}, {"step": "CH2CO* → CH2CO(g)", "rev-vdW-DF2": [0.39, 0.39, 12.1, 12.6, 13.0], "r²SCAN+rVV10": [0.55, 0.55, 10.4, 11.2, 11.8], "optB88-vdW": [0.42, 0.42, 11.7, 12.3, 12.7], "RPBE": [-0.16, 0.0, 13.0, 13.1, 13.1], "log10_prefactor": 16.0}, {"step": "Cu* → Cu(s)", "reaction_energy_eV": {"rev-vdW-DF2": -0.81, "r²SCAN+rVV10": -0.97, "optB88-vdW": -0.76, "RPBE": -0.7}}]}, {"dose": "HCOOH", "sum": "CH3C(CH)O* + HCOOH(g) → CH3C(CH2)OH(g) + CO2(g)", "steps": [{"step": "HCOOH(g) → HCOOH*", "rev-vdW-DF2": [-0.42, 0.0, 5.1, 5.0, 5.0], "r²SCAN+rVV10": [-0.62, 0.0, 5.1, 5.0, 5.0], "optB88-vdW": [-0.47, 0.0, 5.1, 5.0, 5.0], "RPBE": [0.11, 0.11, 0.5, 0.9, 1.2]}, {"step": "HCOOH* → HCOO* + H*", "rev-vdW-DF2": [-0.37, 0.62, 8.1, 9.0, 9.6], "r²SCAN+rVV10": [-0.61, 0.58, 8.5, 9.3, 9.8], "optB88-vdW": [-0.38, 0.63, 8.0, 8.9, 9.5], "RPBE": [-0.16, 0.73, 6.9, 8.0, 8.7], "bonds_at_the_saddle": "O–H 1.53 Å", "log10_prefactor": 14.4}, {"step": "HCOO* → CO2* + H*", "rev-vdW-DF2": [0.26, 1.09, 3.5, 5.3, 6.6], "r²SCAN+rVV10": [0.37, 1.17, 2.7, 4.6, 6.0], "optB88-vdW": [0.3, 1.14, 3.0, 4.9, 6.2], "RPBE": [-0.15, 0.97, 4.9, 6.4, 7.6], "bonds_at_the_saddle": "C–H 1.47 Å", "log10_prefactor": 15.0}, {"step": "CH3C(CH)O* + H* → CH3C(CH)OH*", "rev-vdW-DF2": [0.12, 0.92, 4.2, 5.8, 7.0], "r²SCAN+rVV10": [0.33, 1.09, 2.3, 4.2, 5.6], "optB88-vdW": [0.12, 0.95, 3.8, 5.5, 6.7], "RPBE": [-0.05, 0.89, 4.4, 6.0, 7.2], "bonds_at_the_saddle": "O–H 1.50 Å", "log10_prefactor": 13.9}, {"step": "CH3C(CH)OH* + H* → CH3C(CH2)OH*", "rev-vdW-DF2": [-0.48, 0.81, 4.7, 6.2, 7.2], "r²SCAN+rVV10": [-0.31, 0.94, 3.3, 5.1, 6.3], "optB88-vdW": [-0.59, 0.83, 4.5, 6.0, 7.1], "RPBE": [-0.52, 0.81, 4.7, 6.2, 7.2], "bonds_at_the_saddle": "C–H 1.66 Å", "log10_prefactor": 13.3}, {"step": "CH3C(CH2)OH* → CH3C(CH2)OH(g)", "rev-vdW-DF2": [0.61, 0.61, 10.3, 11.3, 11.9], "r²SCAN+rVV10": [0.83, 0.83, 8.0, 9.4, 10.3], "optB88-vdW": [0.67, 0.67, 9.7, 10.8, 11.5], "RPBE": [-0.22, 0.0, 13.0, 13.1, 13.1], "log10_prefactor": 16.7}, {"step": "CO2* → CO2(g)", "rev-vdW-DF2": [0.14, 0.14, 12.6, 12.7, 12.8], "r²SCAN+rVV10": [0.21, 0.21, 11.9, 12.1, 12.2], "optB88-vdW": [0.19, 0.19, 12.1, 12.3, 12.4], "RPBE": [-0.08, 0.0, 13.0, 13.1, 13.1], "log10_prefactor": 14.0}]}]}, "competing_reactions": {"fastest_steps_of_each_reactant_and_ligand": {"Cu(acac)2*": [{"step": "Cu(acac)2* → Cu(acac)* + acac*", "values": "as above"}, {"step": "Cu(acac)2* + H* → Cu(acac)* + Hacac*", "note": "Its top is the highest of several saddles.", "rev-vdW-DF2": [-0.14, 0.66, 5.8, 7.0, 7.9], "r²SCAN+rVV10": [0.23, 0.85, 3.8, 5.3, 6.4], "optB88-vdW": [-0.08, 0.69, 5.5, 6.7, 7.6], "RPBE": [-0.96, 0.73, 5.1, 6.4, 7.4], "bonds_at_the_saddle": "Cu–O 2.03 Å, O–H 1.48 Å", "log10_prefactor": 12.8}, {"step": "Cu(acac)2* → Cu(acac)2(g)", "rev-vdW-DF2": [1.55, 1.55, 1.6, 4.4, 6.4], "r²SCAN+rVV10": [2.0, 2.0, -3.2, 0.4, 2.9], "optB88-vdW": [1.8, 1.8, -1.0, 2.2, 4.5], "RPBE": [-0.94, 0.0, 13.0, 13.1, 13.1], "log10_prefactor": 18.0}], "HCOOH*": [{"step": "HCOOH* → HCOOH(g)", "rev-vdW-DF2": [0.42, 0.42, 11.9, 12.5, 12.9], "r²SCAN+rVV10": [0.62, 0.62, 9.8, 10.8, 11.5], "optB88-vdW": [0.47, 0.47, 11.4, 12.1, 12.6], "RPBE": [-0.11, 0.0, 13.0, 13.1, 13.1], "log10_prefactor": 16.2}, {"step": "acac* + HCOOH* → Hacac* + HCOO*", "note": "Its lowest proposed path had no saddle. Any further barrier is the height of a pose on that path over the lowest one.", "rev-vdW-DF2": [-0.46, 0.01, 11.4, 11.2, 11.0], "r²SCAN+rVV10": [-0.34, 0.0, 12.6, 12.2, 11.9], "optB88-vdW": [-0.48, 0.04, 11.0, 10.9, 10.8], "RPBE": [-0.57, 0.68, 4.2, 5.2, 6.0], "log10_prefactor": 11.2}, {"step": "HCOOH* → HCOO* + H*", "values": "as above"}], "acac*": [{"step": "acac* + HCOOH* → Hacac* + HCOO*", "values": "as above"}, {"step": "acac* → CH3C(O)CHC(CH2)O* + H*", "values": "as above"}, {"step": "acac* → CH3C(CH)O* + CH3CO*", "rev-vdW-DF2": [1.1, 1.28, -0.8, 1.4, 3.1], "r²SCAN+rVV10": [1.03, 1.26, -0.6, 1.6, 3.2], "optB88-vdW": [1.2, 1.38, -1.9, 0.6, 2.3], "RPBE": [1.09, 1.5, -3.2, -0.5, 1.4], "bonds_at_the_saddle": "C–C 2.19 Å", "log10_prefactor": 12.7}]}, "the_precursor_alone": {"about": "One dose and purge of the precursor on the clean face at 400 °C, in rev-vdW-DF2's simulation.", "gases_given_off_less_taken_up_per_nm2": {"CH2CO(g)": 6.4, "Cu(acac)2(g)": -5.8, "Hacac(g)": 5.2, "H2O(g)": 2.4, "CH3CCH(g)": 2.2, "H2(g)": 0.94, "CO(g)": 0.016}, "left_on_each_nm2": {"CH3C(C)O*": 2.9, "CH2CC*": 1.2, "O*": 1.1, "CH3CC*": 0.085, "CH3C(CH)O*": 0.054}, "one_of_its_routes": "Cu(acac)2(g) → Cu(s) + 4/3 Hacac(g) + 2/3 CH3C(C)O* + 2/3 CH2CO(g)", "steps": [{"step": "Cu(acac)2(g) → Cu(acac)2*", "values": "as above"}, {"step": "Cu(acac)2* → Cu(acac)* + acac*", "values": "as above"}, {"step": "Cu(acac)* → Cu* + acac*", "values": "as above"}, {"step": "acac* → CH3C(O)CHC(CH2)O* + H*", "times": "2/3", "values": "as above"}, {"step": "CH3C(O)CHC(CH2)O* → CH3C(CH)O* + CH2CO*", "times": "2/3", "values": "as above"}, {"step": "CH3C(CH)O* → CH3C(C)O* + H*", "times": "2/3", "rev-vdW-DF2": [0.83, 1.45, -0.7, 1.8, 3.5], "r²SCAN+rVV10": [0.8, 1.48, -1.0, 1.5, 3.3], "optB88-vdW": [0.87, 1.5, -1.2, 1.3, 3.1], "RPBE": [0.86, 1.53, -1.5, 1.1, 2.9], "bonds_at_the_saddle": "C–H 1.86 Å", "log10_prefactor": 14.5}, {"step": "acac* + H* → Hacac*", "times": "4/3", "values": "as above"}, {"step": "Hacac* → Hacac(g)", "times": "4/3", "values": "as above"}, {"step": "CH2CO* → CH2CO(g)", "times": "2/3", "values": "as above"}, {"step": "Cu* → Cu(s)", "values": "as above"}]}, "by_thermodynamics": {"about": "Each reactant's most favourable overall reaction by itself or with the film, whatever its rate, among the calculated solids and this network's gases, by rev-vdW-DF2's free energy at 300 °C.", "Cu(acac)2": {"reaction": "Cu(acac)2(g) → Cu(s) + 9/2 C(s) + 2 CO2(g) + 7/2 CH4(g)", "electronic energy, and free energy at 200, 300 and 400 °C with each gas at 1 bar, in eV": {"rev-vdW-DF2": [-3.47, -6.43, -6.98, -7.52], "r²SCAN+rVV10": [-3.21, -6.17, -6.73, -7.27], "optB88-vdW": [-3.44, -6.4, -6.96, -7.5], "RPBE": [-3.61, -6.57, -7.13, -7.67]}, "agreement": "The functionals agree on the sign at 300 °C, where they differ by up to 0.40 eV, or 6% of its mean size."}, "HCOOH": {"reaction": "HCOOH(g) → 3/4 CO2(g) + 1/4 CH4(g) + 1/2 H2O(g)", "electronic energy, and free energy at 200, 300 and 400 °C with each gas at 1 bar, in eV": {"rev-vdW-DF2": [-0.48, -0.78, -0.84, -0.9], "r²SCAN+rVV10": [-0.51, -0.81, -0.87, -0.93], "optB88-vdW": [-0.5, -0.8, -0.86, -0.92], "RPBE": [-0.62, -0.92, -0.98, -1.04]}, "agreement": "The functionals agree on the sign at 300 °C, where they differ by up to 0.14 eV, or 16% of its mean size."}}, "decomposition_in_the_gas": {"method": "Single points in Gaussian bases in our DFT code, on PBE0-D3(BJ) structures, for the single steps that a search with the learned potential OrbMol-v2 found likeliest. Saddles have transition-state theory's rates, and bonds that break without one a ceiling, from rejoining at every collision. The rates are for 10 Pa of the vapour in 100 Pa of N2, and are forward ones alone, so less is lost where the products rejoin. Surfaces, chains and routes of several steps aren't counted, and can be far faster. Against 5 measured rates of silanes' and aluminium alkyls' eliminations at high pressure, the rates were off by a mean factor of 18.1 in ωB97M-V, 19.8 in PBE0-D3(BJ) and 86.0 in r²SCAN-D4. As free-energy barriers, in ωB97M-V, 8 differences between them of over 0.2 eV (0.68 on average) were 29% off, and 100% had the right sign. So ωB97M-V missed our pass mark (tenfold, with differences under 50% off and 85% right in sign). No transition metal's rate was checked, nor the slowing at low pressure. These rates aren't in the simulation.", "Cu(acac)2": {"fastest_at_400_°C": "Cu(acac)2 → Cu(acac) + acac", "log10 of a ceiling on the calculated channels' forward rate per second at 200, 300 and 400 °C": {"ωB97M-V": [-11.2, -6.0, -2.1], "PBE0-D3(BJ)": [-11.6, -6.8, -3.0], "r²SCAN-D4": [-8.2, -4.2, -1.4], "ωB97M(2)": [-9.2, -4.1, -0.4]}}, "HCOOH": {"fastest_at_400_°C": "HCOOH → H2O + CO", "log10 of the calculated channels' forward rate per second at 200, 300 and 400 °C": {"ωB97M-V": [-18.4, -13.1, -9.4], "PBE0-D3(BJ)": [-18.0, -12.8, -9.1], "r²SCAN-D4": [-16.7, -11.7, -8.2], "ωB97M(2)": [-18.3, -13.0, -9.3], "CCSD(T)": [-18.4, -13.1, -9.3]}}}}, "simulated_growth": {"about": "Simulated every 25 °C. Growth is the metal's atoms a nm² in the last cycle, and counts from 0.15. It's unlimited, as in chemical vapour deposition, if it's over 30 or if a dose of the precursor by itself still deposits over a quarter as much after 200 to 1,900 s of it, on the shared steps, which lack any traps or routes that this cycle's add. That deposit may then still be changing, by tenfold or more. What one reactant deposits otherwise is named at about that share, and etching is a net loss of the metal. Such rates assume an endless supply of gas. Self-limited growth needn't be saturated, since the cycle may clear the residues that stop a reactant by itself. A window is where growth is self-limited, the metal's share of the deposit is within 9 at.% of the film's, the precursor doesn't go on depositing with its residues, and no foreign solid is named. One is named only if it's favoured at the end of every dose (in unlimited growth, of the precursor's), among the elements and the incomplete set of compounds, nearly all binary, that were calculated. The face also has to hold over one atom a nm² of each of its foreign elements, even if only in whole ligands, so a solid may be favoured within a window too. Of several, the one that gains most for each of its atoms is named, though another may be more stable. Where the cycles swing, and no solid passes that test in all of them, one that passes it in over half of them is named. Wherever growth passed those tests as self-limited, up to five cycles were also run with the precursor's dose 100 times as long, and likewise with that of any co-reactant with Al or Zn. The precursor's part of a deposit is its metal, and that co-reactant's is all the rest. Unless that part was then under 4.5 atoms a nm², or under 7.5 times the usual growth, whole runs followed with the dose 10 and 100 times as long, and one that swings gives its mean. A rise from one length to the next is steep if each usual dose's length adds over 0.15 atoms a nm², and over a quarter of the usual growth. Growth doesn't count as self-limited where that part passes 45 atoms a nm² (80 for the precursor on a metal, with a co-reactant of Si or B, or with one of Al or Zn where the precursor alone deposits under 0.15) with or after a steep rise, even if it then levels off. Where the hundredfold dose gave under 45, but over 13.5 and over 22.5 times the usual growth, a dose 1,000 times as long was run too, which counts only if its own rise is steep. All those runs start from the clean face, which a longer dose can poison sooner, so a rise can be missed. The amounts are given up to 400 °C, and not for the further runs. All four functionals put every checked deposition from a halide, a carbonyl or RuO4 too far uphill, by about half of its enthalpy's mean size, so a lack of growth, or etching, may be false even where they agree.", "doubt": "At 525 °C in rev-vdW-DF2; 525 °C in optB88-vdW the deposit rises in step with the precursor's dose, though the precursor alone deposits almost nothing. That run has only the shared steps, and may crowd the precursor's own O, N or Si differently, so either result may be false. As the precursor lands, a ligand already lets go of much of its hold on the metal, so its binding includes that, and its first barriers aren't those of the whole molecule. Whether a search finds such a form is partly chance, and can make similar precursors' binding differ by over 2 eV. The precursor's carbon has no sink in the model's main runs, so any that stays shuts the face, and limits the growth by assumption. A lack of deposition by the precursor alone, or a window's upper end, is therefore no sign that it's stable. In the other limit, if its carbon can also become graphite with no barrier, which may be too easy, the precursor alone first goes on depositing at 450 °C in rev-vdW-DF2. Only bare C atoms and chains become graphite, so any other fragments can jam the face, and delay that by over 100 K. At 400 °C in r²SCAN+rVV10 the cycles don't settle, but swing, and their mean is given. Such swings need the model's uniform layer, and may not be real.", "rev-vdW-DF2": {"outcomes": {"50 to 475 °C": "self-limited growth", "500 to 525 °C": "growth; the deposit rises steeply with a longer dose of Cu(acac)2, to several layers", "550 to 650 °C": "unlimited growth, with solid C favoured"}, "°C": [100, 150, 200, 250, 300, 350, 400], "Cu in a cycle": [1.5, 1.6, 1.9, 3.2, 5.6, 6.6, 8.2], "Cu from the precursor alone, with no sink for its carbon": [0, 0.023, 0, 0, 0, 0.013, 0], "Cu from the precursor alone, if its residues can form solids, and its carbon graphite, with no barrier": [0, 0.023, 0, 0, 0, 0.013, 0], "where_the_layer_swings_from_cycle_to_cycle_so_that_the_last_ones'_mean_is_given": "425 °C", "C left in broken ligands by its first dose": [0.7, 4.1, 11, 17, 17, 14, 13]}, "r²SCAN+rVV10": {"outcomes": {"50 to 375 °C": "self-limited growth", "400 °C": "self-limited growth, with solid C favoured", "425 to 650 °C": "self-limited growth"}, "°C": [100, 150, 200, 250, 300, 350, 400], "Cu in a cycle": [1.6, 1.6, 1.0, 0.5, 3.1, 3.9, 1.5], "Cu from the precursor alone, with no sink for its carbon": [0, 0, 0.015, 0, 0, 0, 0.0055], "Cu from the precursor alone, if its residues can form solids, and its carbon graphite, with no barrier": [0, 0, 0.015, 0, 0, 0, 0.0079], "where_the_layer_swings_from_cycle_to_cycle_so_that_the_last_ones'_mean_is_given": "400 °C", "C left in broken ligands by its first dose": [6.8, 13, 16, 13, 17, 17, 16]}, "optB88-vdW": {"outcomes": {"50 to 475 °C": "self-limited growth", "500 to 525 °C": "growth; the deposit rises steeply with a longer dose of Cu(acac)2, to several layers", "550 to 650 °C": "unlimited growth, with solid C favoured"}, "°C": [100, 150, 200, 250, 300, 350, 400], "Cu in a cycle": [1.6, 1.5, 1.9, 5.1, 5.6, 6.2, 8.0], "Cu from the precursor alone, with no sink for its carbon": [0, 0.022, 0, 0, 0, 0.019, 0.014], "Cu from the precursor alone, if its residues can form solids, and its carbon graphite, with no barrier": [0, 0.022, 0, 0, 0, 0.022, 0.019], "C left in broken ligands by its first dose": [0.034, 0.45, 4.9, 16, 17, 15, 12]}, "RPBE": {"outcomes": {"50 to 650 °C": "no growth of Cu"}, "°C": [100, 150, 200, 250, 300, 350, 400], "Cu in a cycle": [0, 0, 0, 0, 0, 0, 0], "Cu from the precursor alone, with no sink for its carbon": [0, 0, 0, 0, 0, 0, 0], "Cu from the precursor alone, if its residues can form solids, and its carbon graphite, with no barrier": [0, 0, 0, 0, 0, 0, 0], "C left in broken ligands by its first dose": [0, 0, 0, 0, 0, 0, 0], "at_400_°C_where_the_cycles_give_no_growth": {"left_on_each_nm2": {}, "most_limiting_step": "Cu(acac)2* → Cu(acac)* + acac*, in the dose and purge of Cu(acac)2. Its barrier on the bare face is 0.00 eV. Made ten times faster both ways, it raises the growth a few cycles later from 8.5e-08 to 1.4e-07, the most of 28 tried that pile up no residue. Over the last 20 of 200 more cycles the mean growth is 1.4e-07 with that haste, and 8.5e-08 without."}}, "rev-vdW-DF2, if every adsorbate crowds every other": {"50 to 525 °C": "self-limited growth", "550 °C": "growth; the deposit rises steeply with a longer dose of Cu(acac)2, to several layers", "575 to 650 °C": "unlimited growth, with solid C favoured"}}, "one_simulated_cycle": {"about": "Cycle 6 of rev-vdW-DF2's simulation at 225 °C, on each nm². Only the largest amounts are given.", "doses": [{"dose": "Cu(acac)2", "gases_given_off_less_taken_up": {"CH2CO(g)": 2.0, "Cu(acac)2(g)": -2.0, "Hacac(g)": 1.9, "H2(g)": 0.026, "CH3CCH(g)": 0.011, "H2O(g)": 0.01}, "left_after_its_purge": {"CH3C(CH)O*": 5.4}}, {"dose": "HCOOH", "gases_given_off_less_taken_up": {"HCOOH(g)": -900, "CO2(g)": 900, "H2(g)": 900, "CH3C(CH2)OH(g)": 1.9, "H2O(g)": 0.044, "CH3CCH(g)": 0.043}, "left_after_its_purge": {"CH3C(CH)O*": 3.5}}]}, "simulated_window_up_to_400_°C": {"rev-vdW-DF2": "50 to 400 °C", "r²SCAN+rVV10": "50 to 375 °C", "optB88-vdW": "50 to 400 °C", "RPBE": "none", "agreement": "The functionals disagree on whether there is one.", "rev-vdW-DF2, if every adsorbate crowds every other": "50 to 400 °C", "what the precursor's own deposition leaves of each window if its carbon can also become graphite with no barrier": {"rev-vdW-DF2": "50 to 400 °C", "r²SCAN+rVV10": "50 to 375 °C", "optB88-vdW": "50 to 400 °C"}, "caveat": "Within rev-vdW-DF2's window, a long dose of the precursor by itself favours solid C. It might go on decomposing on that solid, which the model can't show, so a real window may end far lower.", "solids_within_a_cycle": "At 225 °C rev-vdW-DF2 favours solid C after Cu(acac)2, by 1.22 eV an atom. The model keeps such atoms on top, for another dose to remove, so a real film may be less pure, or that solid.", "self-limited growth, without the window's other conditions": {"rev-vdW-DF2": "50 to 400 °C", "r²SCAN+rVV10": "50 to 400 °C", "optB88-vdW": "50 to 400 °C", "RPBE": "none"}}}